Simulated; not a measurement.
{"material": "amorphous Si₇₁B₁₃Al₈Sr₈ oxynitride with 62% N", "family": "silicate glasses and oxynitrides", "design": {"base": "Si", "second": "Al", "second_percent": 8, "third": "B", "third_percent": 13, "fourth": "Sr", "fourth_percent": 8, "nitrogen": 62}, "nominal_atomic_percent": {"Al": 3.35, "B": 5.45, "N": 36.01, "O": 22.07, "Si": 29.76, "Sr": 3.35}, "method": "One cell of this glass, which learned potentials quenched from the melt and DFT then relaxed. One cell's values scatter about the glass's. Springs kept the hot anions from pairing. So fast a quench leaves more disorder than a real glass has, and the composition may really crystallise or unmix. VASP then calculated the cells in r²SCAN+rVV10 at one k-point, without spin. A cell counts as relaxed if no force is over 0.15 eV/Å. A learned potential proposes how the ions follow a strain or a field, and directions in which it slides are pinned. That can leave one cell's modulus a fifth too high. The moduli are Voigt's averages, an upper bound. Neighbours are counted within 1.32 times the cation's usual distance to its three nearest anions, and their means are over the cations. The mean bond length averages each kind of bond's median. The formation energy is from the elements' crystals and molecules, whose runs had their own cutoff and k-meshes, with no correction. The electrons' responses are plain r²SCAN's. The spectrum is of independent electrons on a finer mesh, with the empty bands raised by HSE06's shift. Tauc's line is fitted where α is 30,000 to 200,000 per cm, and no gap is given where it ends well below the cells' lowest transitions. The index is at 633 nm, from ε∞ in a finite field, with that spectrum's dispersion.", "check_against_measurements": {"summary": "Against measurements on dense films and bulk glasses of oxides and oxynitrides, this method's mean error, and its root-mean-square error in a change, were: density 1% low and 5% (45 cases); Young's modulus 18% low and 21% (29 cases); index 1% high and 3% (34 cases); dielectric constant κ 3% low and 37% (76 cases); Tauc gap 13% low and 23% (31 cases, and 1 with no value). Over amorphous materials of all sorts, they were 1% high and 2% for 50 bond lengths, and 1% high and 13% for 53 coordination numbers. No formation energy or thermal conductivity was compared.", "properties": {"density": {"bar": "met", "least_change_taken_as_resolved": "12%"}, "Young's modulus": {"bar": "missed, with an error in a change of 21% (23% among films), against a bar of 11% and 64% for predicting no change", "least_change_taken_as_resolved": "26%"}, "refractive index": {"bar": "missed, with an error in a change of 4.1% among films, against a bar of 3.5% and 19% for predicting no change", "least_change_taken_as_resolved": "7%"}, "dielectric constant κ": {"bar": "missed, with an error in a change of 37% (45% among films), against a bar of 15% and 90% for predicting no change", "least_change_taken_as_resolved": "45%"}, "Tauc gap": {"bar": "missed, with an error in a change of 23%, against a bar of 9% and 39% for predicting no change", "least_change_taken_as_resolved": "26%"}, "mean bond length": {"bar": "missed, with an error in a change of 2.7% among films, against a bar of 2% and 22% for predicting no change", "least_change_taken_as_resolved": "4%"}, "mean coordination number": {"bar": "missed, with an error in a change of 13% (15% among films), against a bar of 10% and 69% for predicting no change", "least_change_taken_as_resolved": "17%"}}}, "caution": "Some of these results are doubtful; see the notes after them.", "atoms_in_the_cell": {"Al": 3, "B": 6, "N": 37, "O": 22, "Si": 30, "Sr": 4}, "density_g_per_cm3": 2.841, "youngs_modulus_gpa": 135.789, "mean_coordination": 3.953, "mean_bond_length_angstrom": 1.81, "formation_energy_ev_per_atom": -1.711, "bulk_modulus_gpa": 93.698, "shear_modulus_gpa": 53.951, "failures": [], "structure_from_the_learned_potential": {"cubic_cell_side_angstrom": 10.878, "positions_angstrom": {"Al": [[2.516, 9.263, 4.484], [0.543, 7.1, 8.726], [4.306, 0.21, 7.542]], "B": [[2.233, 4.758, 6.067], [10.86, 9.15, 3.235], [0.776, 10.849, 1.636], [7.761, 0.343, 1.306], [9.141, 5.438, 7.953], [3.347, 9.366, 10.252]], "N": [[8.664, 1.375, 1.741], [8.525, 3.907, 0.533], [2.313, 6.729, 8.339], [0.926, 0.906, 2.74], [5.064, 1.056, 5.926], [8.791, 6.155, 6.749], [6.395, 3.031, 9.937], [7.328, 1.195, 4.35], [9.614, 8.302, 3.119], [2.762, 8.6, 0.615], [10.355, 5.888, 4.392], [2.896, 7.767, 3.422], [7.232, 8.732, 9.116], [0.389, 7.462, 6.812], [6.821, 3.341, 6.119], [0.541, 9.458, 1.948], [5.103, 7.19, 5.122], [7.146, 0.291, 10.825], [9.032, 9.293, 0.372], [8.389, 4.245, 8.306], [2.982, 8.644, 6.212], [4.989, 2.499, 3.794], [0.34, 8.224, 10.194], [4.661, 3.822, 1.1], [8.878, 3.51, 3.354], [0.633, 0.159, 0.179], [9.492, 10.395, 9.075], [9.292, 2.14, 9.95], [5.005, 7.185, 7.92], [8.846, 1.606, 7.368], [1.908, 3.665, 6.668], [4.315, 4.898, 9.465], [2.764, 2.835, 2.169], [4.875, 7.006, 1.778], [0.624, 9.629, 4.424], [2.578, 6.002, 5.611], [2.848, 10.39, 9.435]], "O": [[0.713, 1.077, 5.835], [7.545, 10.177, 2.248], [10.144, 5.876, 8.832], [0.636, 3.463, 3.799], [9.714, 0.811, 4.238], [2.922, 1.329, 7.426], [9.651, 3.687, 5.875], [0.112, 2.937, 1.262], [2.699, 2.012, 4.856], [4.042, 5.06, 3.625], [5.401, 0.884, 8.766], [0.618, 1.226, 8.659], [0.717, 6.901, 1.807], [7.475, 7.592, 1.605], [9.368, 5.807, 1.958], [5.279, 9.474, 7.272], [6.479, 5.683, 0.064], [3.551, 10.604, 3.992], [2.479, 2.142, 10.385], [6.939, 5.242, 2.547], [4.691, 1.296, 0.453], [4.629, 8.861, 9.983]], "Si": [[9.832, 1.173, 8.65], [1.138, 2.581, 2.491], [6.327, 6.434, 1.547], [4.603, 8.085, 6.439], [10.135, 4.09, 4.395], [6.186, 2.123, 5.077], [8.365, 4.522, 2.075], [2.074, 7.3, 6.693], [1.969, 2.009, 6.311], [5.644, 8.582, 8.751], [3.608, 7.927, 1.917], [3.742, 6.524, 4.331], [10.453, 9.781, 10.378], [10.324, 6.729, 2.854], [8.11, 3.381, 9.787], [8.01, 9.95, 9.944], [0.408, 0.441, 4.355], [8.362, 3.132, 6.861], [8.44, 8.868, 1.913], [10.162, 6.581, 5.969], [5.906, 1.333, 10.236], [9.539, 2.468, 0.7], [1.102, 8.222, 0.865], [5.449, 4.397, 10.601], [1.737, 0.758, 9.799], [3.563, 2.479, 0.685], [8.574, 1.716, 3.449], [4.045, 1.177, 4.535], [3.854, 6.255, 8.737], [4.19, 3.649, 2.8]], "Sr": [[6.967, 5.606, 5.085], [8.601, 6.865, 10.33], [8.165, 10.57, 6.093], [4.752, 3.143, 7.692]]}}, "structure_relaxed_by_dft": {"cubic_cell_side_angstrom": 10.889, "positions_angstrom": {"Al": [[2.515, 9.311, 4.522], [0.52, 7.078, 8.733], [4.005, 0.025, 8.075]], "B": [[2.264, 4.737, 6.103], [10.869, 9.158, 3.241], [0.789, 10.853, 1.653], [7.811, 0.347, 1.328], [9.108, 5.444, 7.919], [3.332, 9.356, 10.337]], "N": [[8.749, 1.366, 1.71], [8.571, 3.908, 0.497], [2.287, 6.688, 8.354], [0.99, 0.895, 2.744], [5.261, 1.129, 5.832], [8.769, 6.156, 6.703], [6.431, 3.003, 9.951], [7.376, 1.222, 4.214], [9.622, 8.296, 3.119], [2.754, 8.623, 0.65], [10.384, 5.885, 4.381], [2.921, 7.804, 3.462], [7.207, 8.729, 9.14], [0.37, 7.439, 6.822], [6.92, 3.406, 5.986], [0.536, 9.463, 1.953], [5.096, 7.251, 5.185], [7.158, 0.282, 10.877], [9.025, 9.247, 0.371], [8.38, 4.239, 8.274], [2.93, 8.646, 6.26], [5.03, 2.55, 3.689], [0.346, 8.217, 10.206], [4.63, 3.882, 1.041], [8.925, 3.548, 3.316], [0.604, 0.147, 0.192], [9.467, 10.398, 9.118], [9.348, 2.156, 9.912], [4.957, 7.2, 7.97], [8.8, 1.587, 7.35], [1.947, 3.658, 6.741], [4.355, 4.806, 9.365], [2.76, 2.905, 2.151], [4.86, 7.004, 1.729], [0.618, 9.635, 4.427], [2.587, 5.991, 5.629], [2.823, 10.397, 9.494]], "O": [[0.86, 1.037, 5.841], [7.598, 10.185, 2.262], [10.106, 5.895, 8.812], [0.666, 3.466, 3.801], [9.839, 1.02, 4.263], [3.002, 1.294, 7.437], [9.736, 3.673, 5.875], [0.144, 2.927, 1.25], [2.837, 2.096, 4.902], [4.092, 5.114, 3.626], [5.388, 0.814, 8.858], [0.605, 1.16, 8.645], [0.746, 6.902, 1.829], [7.451, 7.596, 1.605], [9.376, 5.841, 1.923], [5.152, 9.524, 7.396], [6.477, 5.69, 0.009], [3.565, 10.643, 4.059], [2.456, 2.131, 10.402], [6.939, 5.226, 2.481], [4.684, 1.336, 0.477], [4.62, 8.902, 10.042]], "Si": [[9.811, 1.138, 8.615], [1.156, 2.578, 2.497], [6.316, 6.43, 1.502], [4.55, 8.123, 6.505], [10.169, 4.091, 4.382], [6.272, 2.213, 4.908], [8.392, 4.535, 2.035], [2.046, 7.278, 6.711], [2.062, 2.018, 6.325], [5.618, 8.556, 8.814], [3.605, 7.922, 1.946], [3.751, 6.554, 4.37], [10.439, 9.767, 10.401], [10.339, 6.729, 2.852], [8.147, 3.373, 9.761], [7.997, 9.938, 9.982], [0.439, 0.442, 4.379], [8.408, 3.135, 6.81], [8.447, 8.852, 1.926], [10.151, 6.597, 5.947], [5.932, 1.333, 10.304], [9.591, 2.465, 0.658], [1.086, 8.228, 0.878], [5.466, 4.38, 10.551], [1.669, 0.775, 9.848], [3.548, 2.522, 0.677], [8.666, 1.75, 3.408], [4.151, 1.203, 4.549], [3.828, 6.182, 8.717], [4.201, 3.707, 2.761]], "Sr": [[6.967, 5.652, 5.025], [8.607, 6.845, 10.343], [7.468, 10.693, 6.222], [4.939, 2.994, 7.595]]}}, "notes_on_the_results": {"known_limit": "Over the 6 cells of amorphous Si₇₁B₁₃Al₈Sr₈ oxynitride with 62% N, 3 of the 33 B atoms have only two neighbours. The learned potential's fast quench often leaves such atoms, so boron's coordination here, and the properties that depend on it, needn't be a real glass's."}, "run_times": ["melt and quench on the learned potential PET-MAD-S 1.6 (with VASP's single points, to correct its pressure), 6 runs (98 to 103 atoms): 6,664 to 6,924 s each on 4 vCPUs (AMD EPYC).", "r²SCAN+rVV10 relaxation in VASP, 6 runs (98 to 103 atoms): 369 to 1,473 s each on 16 vCPUs (AMD EPYC).", "r²SCAN response to a field in VASP, 4 runs (100 to 103 atoms): 709 to 1,687 s each on 16 vCPUs (AMD EPYC).", "r²SCAN+rVV10 force constants in VASP, 4 runs (100 to 103 atoms): 497 to 625 s each on 16 vCPUs (AMD EPYC).", "r²SCAN+rVV10 elastic constants in VASP, 6 runs (98 to 103 atoms): 893 to 1,171 s each on 16 vCPUs (AMD EPYC).", "HSE06 levels in VASP, 4 runs (100 to 103 atoms): 98 to 254 s each on 16 vCPUs (AMD EPYC).", "r²SCAN optical spectrum in VASP, 4 runs (100 to 103 atoms): 520 to 845 s each on 16 vCPUs (AMD EPYC)."]}